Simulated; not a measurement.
{"formula": "Ba3Te", "space_group": "R-3m", "property": "relaxed structure and formation energy", "method": {"name": "r²SCAN+rVV10", "program": "dft"}, "notes": ["A learned potential took the relaxation's first steps, and DFT finished it. No distortion of lower symmetry was looked for, except any that an order of spins or orbitals brings, so the crystal may be unstable against one.", "The values with spin–orbit coupling rest on a further run, with no atom moved and the spins started along c. All the others leave it out.", "The hull is built from a list of measured and predicted phases of these elements, in the same method. Most of those were relaxed by a learned potential and then loosely by DFT, which in a few left the potential's cell as it was.", "The states at the Fermi level are averaged over about 0.1 eV.", "A label such as Ba1 counts that element's sites, in the structure's order.", "The formation energy is relative to bcc Ba and trigonal Te.", "Our list of phases has no other structure of this formula, so none was compared.", "r²SCAN+rVV10 can give a metal moments that are too large, or that the real one lacks, and can choose the wrong order."], "caution": "Some of these results are doubtful; see the notes after them.", "values": {"formation_energy_eV_per_atom": -0.972, "energy_above_hull_meV_per_atom": 85, "cohesive_energy_eV_per_atom": 3.27, "band_gap_eV": 0.0, "states_at_fermi_level_per_eV_per_atom": 0.89, "unenhanced_sommerfeld_coefficient_mJ_per_K2_per_mol_of_atoms": 2.09, "density_g_per_cm3": 3.84, "volume_Å3_per_atom": 58.3, "magnetic_order": "antiferromagnetic", "kind_of_order_is_decided_in_this_method": true, "net_moment_μB_per_formula_unit": 0.0, "formation_energy_with_spin_orbit_eV_per_atom": -0.969, "band_gap_with_spin_orbit_eV": 0.0, "states_at_fermi_level_with_spin_orbit_per_eV_per_atom": 0.88, "dimensions_of_bonding": 3, "is_polar": false, "nearest_neighbours_Å": {"Ba–Te": 3.46, "Ba–Ba": 4.73}, "neighbours": {"Ba1": "12 Ba (6 at 4.73 and 6 at 4.75 Å) [cuboctahedron]", "Ba2": "3 Te at 3.46 Å and 9 Ba (6 at 4.73 and 3 at 4.75 Å)", "Te": "6 Ba at 3.46 Å [TeBa₆ octahedron, angles 86 to 94°]"}, "lowest_mixture_of_other_formulas": [{"formula": "BaTe", "space_group": "Fm-3m", "share_of_atoms": 0.5, "formation_energy_eV_per_atom": -2.114, "structure_is_from": "the Materials Project"}, {"formula": "Ba", "share_of_atoms": 0.5}], "energy_above_that_mixture_meV_per_atom": 85}, "structure": {"cell": {"a": 4.734, "c": 36.041}, "sites": [["Ba", "3a", 0, 0, 0], ["Ba", "6c", 0, 0, 0.2255], ["Te", "3b", 0, 0, 0.5]], "relaxed_in": "r²SCAN+rVV10", "before_relaxation": {"source": "a calculated one from the Alexandria database", "space_group": "R-3m", "cell": {"a": 4.699, "c": 36.502}, "sites": [["Ba", "3a", 0, 0, 0], ["Ba", "6c", 0, 0, 0.2257], ["Te", "3b", 0, 0, 0.5]]}}, "notes_on_the_results": {"notes": ["Through its 3 Te, Ba2 shares edges with 3 Ba, and corners with 9 Ba (Ba–Te–Ba 86 to 180°).", "Relaxing the crystal in its magnetic order failed or led to another order, so its structure is not its own minimum."], "on_the_method": {"known_error": "On compounds with a large volume per atom in our tests, it missed measured formation enthalpies by 0.06 eV per atom and volumes by 1.7% on average. Its competing phases and elements may have used any of our builds. Put on one zero, their energies agreed within 0.13 meV per atom in nine of ten, but about one magnetic run in fifty ended in another state."}}, "run_times": {"relaxation_and_ground_state": ["The learned potential PET-MAD, first guess at the structure, which DFT may not use (4 atoms): 11 s on 4 vCPUs (AMD EPYC).", "r²SCAN+rVV10 single point, 7 runs: from 6 s (4 atoms, 169 k-points, light settings) to 46 s (4 atoms, 256 k-points, spin-polarised, light settings) on 4 vCPUs (Intel Xeon), summing to 3.2 min.", "r²SCAN+rVV10 single point, 4 runs (spin-polarised, light settings): from 11 s (8 atoms, 98 k-points) to 2.0 min (16 atoms, 64 k-points) on 16 vCPUs (Intel Xeon), summing to 2.9 min.", "r²SCAN+rVV10 relaxation, 5 runs: from 13 s (4 atoms, 1,024 k-points, 4 steps) to 3.0 min (16 atoms, 48 k-points, spin-polarised, 7 steps) on 16 vCPUs (Intel Xeon), summing to 7.3 min.", "r²SCAN+rVV10 relaxation (4 atoms, 169 k-points, 5 steps): 14 s on 4 vCPUs (Intel Xeon).", "r²SCAN+rVV10 relaxation, 2 runs (16 atoms, 48 k-points, spin-polarised): 18 min (2 steps) and 31 min (10 steps) on 32 vCPUs (Intel Xeon).", "r²SCAN+rVV10 relaxation, 2 runs (4 atoms): 80 s (169 k-points, 6 steps) and 2.0 min (1,024 k-points, 4 steps) on 16 vCPUs (Intel Xeon).", "r²SCAN+rVV10 single point (16 atoms, 108 k-points, spin-polarised): 13 min on 16 vCPUs (Intel Xeon).", "r²SCAN+rVV10 single point with band energies (16 atoms, 108 k-points, bands at 89 k-points, spin-polarised): 4.6 min on 16 vCPUs (Intel Xeon).", "r²SCAN+rVV10 single point with density of states (16 atoms, 24 k-points, 192-point k-mesh for the density of states, spin-polarised): 94 s on 16 vCPUs (Intel Xeon).", "r²SCAN+rVV10+SOC single point with density of states (16 atoms, 24 k-points, 192-point k-mesh for the density of states): 8.2 min on 16 vCPUs (Intel Xeon).", "Together these used 38 vCPU-hours."]}}